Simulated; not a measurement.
{"formula": "CaMg3GeN4", "space_group": "Cm", "property": "point defect", "of": {"defect": "N vacancy", "site": ["N", "2a", 0.7257, 0, 0.333]}, "method": {"name": "DD-RSH-CAM supercell at one k-point, with the atoms held where r²SCAN left them after a search in PBEsol, and corrected for its size", "program": "VASP 6.6.1, with our DFT code for the band gap and the permittivities, and pydefect 0.10.1 for the correction", "known_error": "Seven anion vacancies' levels were 0.2 eV from measured ones on average."}, "notes": ["The remaining notes are on the crystal's structure and ground state.", "The gap in r²SCAN is typically 20 to 30% too narrow, by our tests."], "caution": "Some of these results are doubtful; see the notes after them.", "values": {"host_band_gap_eV": 2.9, "stable_charges": [3, 2, 1, 0], "further_charges_may_be_stable": true, "transition_levels": [{"charges": "+3/+2", "above_valence_band_eV": 0.51, "below_conduction_band_eV": 2.39}, {"charges": "+2/+1", "above_valence_band_eV": 0.76, "below_conduction_band_eV": 2.14}, {"charges": "+1/0", "above_valence_band_eV": 2.88, "below_conduction_band_eV": 0.02, "kind": "shallow donor"}]}, "structure": {"cell": {"a": 11.378, "b": 3.296, "c": 8.249, "beta": 131.99}, "sites": [["Ca", "2a", 0, 0, 0], ["Mg", "2a", 0.1413, 0, 0.7886], ["Mg", "2a", 0.3381, 0, 0.5367], ["Mg", "2a", 0.7895, 0, 0.152], ["Ge", "2a", 0.5856, 0, 0.3785], ["N", "2a", 0.1395, 0, 0.5378], ["N", "2a", 0.3815, 0, 0.1127], ["N", "2a", 0.5566, 0, 0.8377], ["N", "2a", 0.7257, 0, 0.333]], "relaxed_in": "r²SCAN", "starting_structure": "a calculated one, made by putting other elements into a structure from the Materials Project or the Crystallography Open Database and relaxing it with the learned potential PET-OMat"}, "ground_state": {"method": "r²SCAN", "program": "our DFT code", "energy_above_hull_meV_per_atom": 47, "magnetic_order": "none"}, "notes_on_the_results": {"notes": ["Charges from +3 to +1 were calculated, in a supercell of 72 atoms whose images lie 10.6 Å apart. There, at one mean-value k-point, away from Γ, VASP relaxed eight defect structures with PBEsol, and then, with r²SCAN, the best at each charge that the defect held. A relaxation stops, often at its first step in the second functional, once it is predicted to gain under 4 meV more in the first or 8 meV in the second, and that gain is counted. One that runs out of steps may have up to 50 meV left. The size correction (after Kumagai and Oba) uses a static permittivity of 10.5 to 15.8 by axis. Of three sites it is on the one that is lowest at a charge of +3, by 0.01 and 0.07 eV in PBEsol. Its other charges were started only there, and on another site its levels may differ. Of the four sites that N has, only three were calculated.", "VASP then ran DD-RSH-CAM on three of the defect's structures and on the perfect cell, with the atoms held. Those are the states that were stable in r²SCAN or might become so, and the hybrid hasn't tested any other charge. The valence-band top is the perfect cell's highest level, moved by r²SCAN's step from its k-point to the true top, and the gap of 2.9 eV is DD-RSH-CAM's by our DFT code. DD-RSH-CAM's share of exact exchange falls from 100% at short range to 20% at long range, which is the inverse of the crystal's electronic permittivity, and is half way between at 0.4 Å.", "As the Fermi level rises through the gap, the defect's charge seems to go from +3 to +2, then +1, then 0. (+3/+2) lies 0.51 eV above the valence-band top and 2.39 eV below the conduction-band bottom. (+2/+1) lies 0.76 eV above the valence-band top and 2.14 eV below the conduction-band bottom. (+1/0) is shallow: no supercell had that charge, and a hydrogen-like model with a calculated band mass of 0.27 free-electron masses binds it by roughly 0.02 eV. No negative state was found to be stable in the gap.", "Counting from the valence-band top, the study from r²SCAN's energies, in HSE06's gap of 2.3 eV, has (+3/+2) at 0.05 eV; (+2/+1) at 0.33 eV; (+1/0) shallow, about 0.02 eV from the conduction-band bottom by a hydrogen-like model. That puts (+3/+2) 2.27 eV and (+2/+1) 2.00 eV below HSE06's conduction-band bottom.", "At a charge of +3, its nearest Ge (at first 1.87 Å away) moves about 0.45 Å outwards, and its 3 nearest Mg (at first 2.07 Å away) move about 0.25 Å outwards. At a charge of +2, with one unpaired electron and 62% of the atoms' spin on three N and one Ge, its nearest Ge (at first 1.87 Å away) moves about 0.15 Å outwards, and its 3 nearest Mg (at first 2.07 Å away) move about 0.15 Å outwards. At a charge of +1, its nearest Ge (at first 1.87 Å away) moves about 0.15 Å inwards, and its 3 nearest Mg (at first 2.07 Å away) move about 0.1 Å outwards.", "At a charge of +1, DD-RSH-CAM leaves a force of 0.9 eV/Å, net of any in the perfect cell, on an atom, so that state might gain up to some tenths of an eV by relaxing.", "No run was made at a charge of 0, so a deeper state there isn't ruled out. No run was made at a negative charge, since the search stops where PBEsol shows no level of the defect's own for more electrons, so such a state isn't ruled out. No search was made for a distortion that traps its electron on the host's atoms, and one so light is taken to stay free.", "The study in r²SCAN has these doubts, which the hybrid hasn't tested. A separate search, for the crystal's doping limits, found this defect lower, with a formation energy at the valence-band top of 0.10 eV at a charge of +1 and 3.37 eV at −1, though perhaps on another site. So a stable charge or a level may be missing or wrong here.", "A shallow level's depth isn't the hybrid's own, since the model takes its mass and permittivity from the study in r²SCAN. In the study in r²SCAN, the last hole at a charge of +3 and +2 is bound hardly more deeply, if at all, than one that traps itself in the perfect crystal, which gains perhaps 0.24 eV with its self-interaction avoided. So it may belong or pass to the host, and those charges may not be stable.", "The remaining notes are on the crystal's structure and ground state.", "The crystal lies 47 meV per atom above another structure of this formula, one built by analogy with a form of CaMg₃SiN₄, in space group I4_1/a."]}, "run_times": {"this_property": ["Our DFT code, r²SCAN DFPT permittivity and Born charges with their ground state (9 atoms, 144 k-points, further k-points of its own for the field's response): 71 s on 16 vCPUs (Intel Xeon).", "Our DFT code, RPA@r²SCAN dielectric matrix at one q-point with its ground state (9 atoms, 3 k-points, 1,032 empty bands, 150 eV screening cutoff): 12 s on 16 vCPUs (Intel Xeon).", "Our DFT code, DD-RSH-CAM single point (9 atoms, 81 k-points): 19 s on 16 vCPUs (AMD EPYC).", "Our DFT code, DD-RSH-CAM's screened stand-in single point with band energies (9 atoms, 81 k-points, bands at 2 k-points): 63 s on 16 vCPUs (Intel Xeon).", "Our DFT code, r²SCAN single point (9 atoms, 81 k-points): 13 s on 4 vCPUs (Intel Xeon).", "Our DFT code, HSE06 single point with band energies (9 atoms, 81 k-points, bands at 2 k-points): 62 s on 16 vCPUs (Intel Xeon).", "Our DFT code, r²SCAN single point with band energies (9 atoms, 192 k-points, bands at 4 k-points): 18 s on 4 vCPUs (Intel Xeon).", "Our DFT code, r²SCAN DFPT Γ-point phonons, permittivity and Born charges with their ground state (9 atoms, 144 k-points, further k-points of its own for the field's response): 4.3 min on 4 vCPUs (Intel Xeon Platinum 8259CL).", "pydefect, finite-size charge corrections, 14 runs: 2 to 3 s each on 4 vCPUs, summing to 31 s.", "Its runs, timed or not, include those on the perfect crystal, and the semilocal search for the defect's structures."]}}